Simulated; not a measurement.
{"step": "Co(CH3N(CH2)CH2CH2N(CH3)CH3)Cl2* → CoCl2* + CH3N(CH2)CH2CH2N(CH3)CH3*", "face": "CoAl(110)", "about": "Part of a network of reactions for the thermal atomic layer deposition of CoAl on itself. The slab was cut from the crystal at rev-vdW-DF2's lattice (a = 2.839 Å), and is 6.2 Å thick, with its lowest 50% of atoms held and Al and Co outermost. It's the face that NiAl and RhAl have lowest in rev-vdW-DF2, and its surface energy is 5% above that of CoAl's own lowest, (210), at the middle of the film's range of chemical potentials. In rev-vdW-DF2's tests of this slab with Cl, CO and an adatom, a finer k-mesh than the energies' moved an energy of adsorption by up to 0.02 eV (0.8%), a wider cell (where the site was the same) by 0.006 eV (0.3%), and more held layers by 0.04 eV (1.9%), where the percentages are of those energies' mean size. The clean slab has no moment in rev-vdW-DF2, but r²SCAN+rVV10 has a magnetic state that is 41 meV an atom lower, which isn't used.", "method": "Plane-wave PAW DFT in our DFT code. rev-vdW-DF2 made the structures and vibrations, from starts that learned potentials proposed, and r²SCAN+rVV10, optB88-vdW and RPBE are single points on those structures. optB88-vdW is close kin to rev-vdW-DF2, so their agreement shows little, and RPBE has no dispersion, so it binds large fragments too weakly. A star marks what is adsorbed. Each fragment is alone in its cell on a clean face, where a film that grows is crowded and rough. Energies are electronic, with no zero-point energy unless they say so. The slab is Al56Co56, with its lowest 56 atoms held, in a cell of 1.60 nm² by 25 Å, with a dipole correction. Its k-mesh is 2×2 shifted for structures and 2×2 shifted for energies, which are extrapolated from a Gaussian smearing of 0.2 eV. Each energy had a search for lower electronic states. rev-vdW-DF2's also tested for a magnet, and the other methods have spin only where it found one. Wavenumbers are with the slab held still, so by the reduced mass the stretch of a bond to one of its atoms is too low, by up to about half where that atom is much the lighter. Reactants and products are each at their lowest found, and apart, from runs that aren't among those timed here. For a metal complex that any cycle doses, a whole silane, H2, O2, O3 and N2O, that is only among the forms in which it lands from the gas. Atoms count as bonded within 1.22 times the sum of their covalent radii plus 0.1 Å, and hollows of different stacking aren't told apart.", "search": "The learned potential PET-MAD began 32 scans, and refined the lowest. Another learned potential climbed from 32 copies of the lowest tops. DFT tried 2 of the lowest paths, and a lower one may exist. Moves between sites and conformers are taken to be faster than the step. One calculator jumped between all these structures, which is the likely cause of any warning on its trajectory's energy.", "known_errors": ["Against 15 barriers of small molecules on Ru, Rh, Ir and NiAl, derived from measurements (three are those of functionals that match molecular beams, one of them RPBE), the mean absolute error was 0.41 eV (46% of the mean size) in rev-vdW-DF2, 0.50 (55%) in r²SCAN+rVV10, 0.35 (39%) in optB88-vdW and 0.16 (18%) in RPBE. On average rev-vdW-DF2 put the 7 from the gas 0.56 eV (77%) too low, the 5 splittings on the surface 0.29 eV (31%) too low and the 3 recombinations 0.28 eV (22%) too high. In rev-vdW-DF2, 29 differences between them of over 0.2 eV (0.87 on average) were 58% off, and 86% had the right sign. So rev-vdW-DF2 missed our pass mark (0.2 eV and 25%, with differences under 50% off and 85% right in sign). RPBE met it. Trends between faces are barely tested. No measured case had a halogen, a precursor or a large ligand, or was on Mo or a silicide.", "In all 26 whole reactions that were checked against tabulated enthalpies (of metal halides, carbonyls and RuO₄), all four methods put the way from the gaseous precursor to the film too far uphill, by a mean 1.6 to 1.9 eV a molecule (47% to 57% of the mean size). Their spread doesn't show this error, and how it's shared among the steps is unknown.", "A random 162 steps were searched again on PET-MAD alone, about three times as hard and from another seed. In rev-vdW-DF2 its top was over 0.1 eV lower (about 14% of a typical barrier) in 24, and that much higher in 11. Only 10 of the lower ones were converged saddles that lead to the products, and those were at most 0.5 eV lower.", "As a test of the program alone, VASP made r²SCAN+rVV10 single points on the same structures for 1099 steps of smaller fragments without spin. Its barriers differed from our DFT code's by a mean 0.004 eV (0.6% of their mean size), and by at most 0.03."], "outcome": "The top is a saddle that was converged on DFT's forces, with a negative curvature along its mode. DFT relaxations from its two sides gave the structures before and after it. Those could stop at 0.05 eV/Å, so either may be a shelf and no true minimum.", "top_above_the_reactants_eV": {"rev-vdW-DF2": 0.77, "r²SCAN+rVV10": 1.01, "optB88-vdW": 0.78, "RPBE": 0.84, "range": "0.24 eV, 28% of their mean size (0.24 eV without RPBE)"}, "reaction_energy_eV": {"rev-vdW-DF2": -0.09, "RPBE": 0.11, "signs": "differ, but only by RPBE's"}, "rates": {"about": "By transition-state theory, at kT/h over the highest in free energy of the top and the two sides, with no tunnelling, diffusion or count of equivalent paths. Where two fragments meet, a constant is per site, and is to be multiplied by both coverages. The adsorbate's atoms vibrate harmonically on a rigid slab, with imaginary modes and those under 50 cm⁻¹ raised to that, which understates the entropy of what is loosely bound.", "°C": [200, 300, 400], "forward": {"rev-vdW-DF2_zero_point_change_to_the_top_eV": -0.06, "rev-vdW-DF2_prefactor_over_the_top_at_300_°C_per_s": "1.3e+13", "log10_rate_constant_per_s": {"rev-vdW-DF2": [5.6, 6.9, 7.9], "r²SCAN+rVV10": [3.0, 4.8, 6.1], "optB88-vdW": [5.4, 6.8, 7.8], "RPBE": [4.8, 6.3, 7.3], "range": [2.6, 2.1, 1.8], "range_without_RPBE": [2.6, 2.1, 1.8]}}, "backward": {"rev-vdW-DF2_zero_point_change_to_the_top_eV": 0.06, "rev-vdW-DF2_prefactor_over_the_top_at_300_°C_per_s": "2.5e+12", "log10_rate_constant_per_s": {"rev-vdW-DF2": [2.6, 4.3, 5.5], "r²SCAN+rVV10": [1.1, 3.1, 4.5], "optB88-vdW": [3.3, 4.9, 6.0], "RPBE": [3.9, 5.4, 6.5], "range": [2.8, 2.3, 2.0], "range_without_RPBE": [2.2, 1.8, 1.5]}}}, "in_rev-vdW-DF2": {"apart": {"Co(CH3N(CH2)CH2CH2N(CH3)CH3)Cl2*": "Co to 1 Al and 1 Co; C to 2 Co; H to 1 Co; Cl to 2 Al and 1 Co; Cl to 1 Co", "CoCl2*": "Co to 2 Al and 2 Co; Cl to 1 Co (×2)", "CH3N(CH2)CH2CH2N(CH3)CH3*": "C to 1 Al and 2 Co; H to 1 Co; N to 1 Al"}, "along_the_path": {"before": {"eV_against_the_top_on_the_structures_mesh": -0.7, "parting_Co1–N5_Å": 2.21, "bonded": "Co to 1 Al and 1 Co; C to 2 Co; H to 1 Co; Cl to 1 Co; Cl to 2 Al and 1 Co"}, "top": {"eV_against_the_top_on_the_structures_mesh": 0.0, "parting_Co1–N5_Å": 2.64, "bonded": "Co to 2 Al and 2 Co; C to 1 Al and 2 Co; H to 1 Co; Cl to 1 Al and 1 Co (×2)"}, "after": {"eV_against_the_top_on_the_structures_mesh": -0.05, "parting_Co1–N5_Å": 3.12, "bonded": "Co to 2 Al and 2 Co; C to 1 Al and 2 Co; H to 1 Co; N to 1 Al; Cl to 1 Al and 1 Co (×2)"}}, "at_the_top": {"bonds_to_the_slab_Å": {"Co1–Co(s)": [2.33, 2.33], "Co1–Al(s)": [2.42, 2.69], "C2–Co(s)": [2.08, 2.24], "C2–Al(s)": [2.48], "H4–Co(s)": [1.72], "Cl25–Co(s)": [2.34], "Cl25–Al(s)": [2.73], "Cl26–Co(s)": [2.33], "Cl26–Al(s)": [2.69]}, "own_bonds_Å": {"C2–H4": 1.17, "C2–N5": 1.51, "N5–C6": 1.48, "N5–C10": 1.51, "C10–C13": 1.52, "C13–N16": 1.46, "N16–C17": 1.46, "N16–C21": 1.47, "Co1–Cl25": 2.31, "Co1–Cl26": 2.29}, "bader_charge_e": -1.64, "bader_charges_e": {"Co1": 0.02, "C2": -0.14, "N5": -0.92, "C6": 0.31, "C10": 0.28, "C13": 0.33, "N16": -0.95, "C17": 0.31, "C21": 0.32, "Cl25": -0.6, "Cl26": -0.6}, "work_function_eV": {"clean": 5.01, "with_it": 4.14}, "d_band_centre_of_the_bonded_atoms_when_clean_eV": -0.72, "moment_of_the_cell_μB": 3.66, "largest_move_of_a_slab_atom_Å": 0.25, "wavenumbers_cm-1": "42i 58 62 72 78 82 100 109 123 148 160 167 174 178 202 220 248 273 290 303 309 314 353 382 425 428 450 511 571 617 724 782 834 922 972 997 1013 1027 1071 1074 1088 1112 1138 1148 1171 1231 1254 1277 1313 1359 1367 1383 1394 1402 1404 1414 1419 1430 1433 1437 1447 1448 1506 2228 2792 2815 2816 2837 2865 2865 2877 2962 2981 2989 2997 3000 3032 3053", "structure_Å": "Co1 0.00 0.00 1.55; C2 2.15 -2.90 1.62; H3 2.98 -3.38 2.18; H4 1.38 -3.78 1.59; N5 1.51 -1.91 2.56; C6 2.58 -1.04 3.11; H7 3.38 -1.65 3.56; H8 3.03 -0.44 2.31; H9 2.16 -0.37 3.87; C10 0.94 -2.59 3.78; H11 0.37 -1.82 4.33; H12 1.80 -2.86 4.43; C13 0.13 -3.88 3.67; H14 0.68 -4.62 3.07; H15 0.11 -4.29 4.70; N16 -1.24 -3.80 3.16; C17 -1.74 -5.17 3.01; H18 -1.17 -5.70 2.22; H19 -1.64 -5.75 3.96; H20 -2.80 -5.16 2.73; C21 -2.11 -3.09 4.09; H22 -1.74 -2.08 4.28; H23 -2.18 -3.63 5.06; H24 -3.12 -3.01 3.67; Cl25 1.31 1.82 2.11; Cl26 -2.16 -0.56 2.09; Al(s) 1.05 -1.45 -0.07; Al(s) -1.25 1.77 -0.04; Co(s) 1.26 1.06 -0.10; Co(s) -1.41 -0.84 -0.10; Co(s) 3.27 -2.42 -0.07; Co(s) 1.16 -3.93 -0.10; Al(s) 1.04 3.51 -0.02; Al(s) -3.65 0.18 -0.02"}}, "notes": ["Whatever has over nine atoms other than H is in a wider cell than the rest. Each energy is taken against its own cell's clean slab."], "doubts": ["Some of these results are doubtful; see the notes after them."], "notes_on_the_results": {"doubts": ["Co(CH3N(CH2)CH2CH2N(CH3)CH3)Cl2* has a moment, but r²SCAN+rVV10 would make the whole slab a magnet. So that method ran without spin, and its energy includes rev-vdW-DF2's change with spin, of -0.51 eV.", "CoCl2* has a moment, but r²SCAN+rVV10 would make the whole slab a magnet. So that method ran without spin, and its energy includes rev-vdW-DF2's change with spin, of -0.02 eV.", "The top has a moment, but r²SCAN+rVV10 would make the whole slab a magnet. So that method ran without spin, and its energy includes rev-vdW-DF2's change with spin, of -0.45 eV."]}, "run_times": ["a search for a fragment's poses with the learned potential PET-MAD (138 atoms): 1,098 s on 16 vCPUs (AMD EPYC).", "a search for a step's saddles with the learned potential PET-MAD (138 atoms): 3,262 s on 16 vCPUs (Intel Xeon).", "rev-vdW-DF2 search for a saddle and its ends in our DFT code, with the learned potential PET-MAD choosing the steps, 2 runs (138 atoms): 766 to 14,633 s each on 16 vCPUs (AMD EPYC, Intel Xeon).", "rev-vdW-DF2 relaxation of a slab in our DFT code (112 atoms): 90 s on 16 vCPUs (AMD EPYC).", "rev-vdW-DF2 single point on a slab in our DFT code, with a search for lower electronic states, 4 runs (112 to 138 atoms): 39 to 3,045 s each on 16 vCPUs (AMD EPYC, Intel Xeon).", "r²SCAN+rVV10 single point on a slab in our DFT code, with a search for lower electronic states, 2 runs (112 to 138 atoms): 229 to 595 s each on 16 vCPUs (AMD EPYC, Intel Xeon).", "optB88-vdW single point on a slab in our DFT code, with a search for lower electronic states, 2 runs (112 to 138 atoms): 59 to 1,133 s each on 16 vCPUs (AMD EPYC).", "RPBE single point on a slab in our DFT code, with a search for lower electronic states, 2 runs (112 to 138 atoms): 37 to 1,918 s each on 16 vCPUs (AMD EPYC).", "searches for saddles and their ends with a learned potential, and not DFT (138 atoms): 48 s on one shared H100.", "rev-vdW-DF2 force constants of an adsorbate by finite differences in our DFT code, 5 runs (138 atoms): 1,132 to 3,935 s each on 16 vCPUs (AMD EPYC, Intel Xeon)."]}